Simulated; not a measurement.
{"material": "amorphous Zn₅₉In₂₂Sn₁₂Ga₇ oxide", "family": "amorphous oxide semiconductors", "design": {"base": "Zn", "second": "Sn", "second_percent": 12, "third": "In", "third_percent": 22, "fourth": "Ga", "fourth_percent": 7}, "nominal_atomic_percent": {"Ga": 3.09, "In": 9.71, "O": 55.85, "Sn": 5.3, "Zn": 26.05}, "method": "The learned potential PET-MAD-S 1.6 cooled 6 melts of about 97 atoms (starting temperature 2800 to 3100 K) at 61 to 200 K/ps, with its pressure corrected to DFT's, to 45% of their starting temperature, and then to 300 K in a few ps. r²SCAN+rVV10 then relaxed each glass's atoms and volume at 0 K. Springs kept the hot anions from pairing. So fast a quench leaves more disorder than a real glass has, and the composition may really crystallise or unmix. VASP then calculated the cells in r²SCAN+rVV10 at one k-point, without spin. A cell counts as relaxed if no force is over 0.15 eV/Å. A learned potential proposes how the ions follow a strain or a field, and directions in which it slides are pinned. That can leave one cell's modulus a fifth too high. The moduli are Voigt's averages, an upper bound. Neighbours are counted within 1.32 times the cation's usual distance to its three nearest anions, and their means are over the cations. The mean bond length averages each kind of bond's median. The formation energy is from the elements' crystals and molecules, whose runs had their own cutoff and k-meshes, with no correction. The electrons' responses are plain r²SCAN's. ε∞ is from our DFT code, by perturbation theory on a 3×3×3 mesh, with the cells as VASP had relaxed them. The ions' part of κ is VASP's, with Born charges from a finite field at one k-point. The spectrum is VASP's, of independent electrons on a 3×3×3 mesh, with the empty bands raised by HSE06's shift. Tauc's line is fitted where α is 30,000 to 200,000 per cm, and no gap is given where it ends well below the cells' lowest transitions. The index is at 633 nm, from our DFT code's ε∞, with that spectrum's dispersion.", "check_against_measurements": {"summary": "Against measurements on dense films and bulk glasses of oxides and oxynitrides, this method's mean error, and its root-mean-square error in a change, were: density 1% low and 5% (45 cases); Young's modulus 18% low and 21% (29 cases); index 1% high and 3% (34 cases); dielectric constant κ 3% low and 37% (76 cases); Tauc gap 13% low and 23% (31 cases, and 1 with no value). Over amorphous materials of all sorts, they were 1% high and 2% for 50 bond lengths, and 1% high and 13% for 53 coordination numbers. No formation energy or thermal conductivity was compared. Those cases had ε∞ from VASP's finite field at one k-point, so the index and κ with our DFT code's ε∞ haven't been compared with measurements.", "properties": {"density": {"bar": "met", "least_change_taken_as_resolved": "12%"}, "Young's modulus": {"bar": "missed, with an error in a change of 21% (23% among films), against a bar of 11% and 64% for predicting no change", "least_change_taken_as_resolved": "26%"}, "refractive index": {"bar": "missed, with an error in a change of 4.1% among films, against a bar of 3.5% and 19% for predicting no change", "least_change_taken_as_resolved": "7%"}, "dielectric constant κ": {"bar": "missed, with an error in a change of 37% (45% among films), against a bar of 15% and 90% for predicting no change", "least_change_taken_as_resolved": "57%"}, "mean bond length": {"bar": "missed, with an error in a change of 2.7% among films, against a bar of 2% and 22% for predicting no change", "least_change_taken_as_resolved": "4%"}, "mean coordination number": {"bar": "missed, with an error in a change of 13% (15% among films), against a bar of 10% and 69% for predicting no change", "least_change_taken_as_resolved": "17%"}}}, "density_g_per_cm3": {"mean": 5.998, "standard_error": 0.038, "cells": 6}, "youngs_modulus_gpa": {"mean": 97.747, "standard_error": 4.752, "cells": 6}, "refractive_index": {"mean": 2.136, "standard_error": 0.004, "cells": 4}, "static_dielectric_constant": {"mean": 13.671, "standard_error": 0.366, "cells": 4}, "mean_coordination": {"mean": 4.661, "standard_error": 0.018, "cells": 6}, "mean_bond_length_angstrom": {"mean": 2.029, "standard_error": 0.002, "cells": 6}, "formation_energy_ev_per_atom": {"mean": -1.667, "standard_error": 0.006, "cells": 6}, "reuss_lower_bound_on_youngs_modulus_gpa": 89.819, "neighbours": {"Ga": {"O": {"number": 4.444, "median_distance_angstrom": 1.879}}, "In": {"O": {"number": 5.411, "median_distance_angstrom": 2.146}}, "O": {"Ga": {"number": 0.246, "median_distance_angstrom": 1.879}, "In": {"number": 0.932, "median_distance_angstrom": 2.146}, "Sn": {"number": 0.532, "median_distance_angstrom": 2.055}, "Zn": {"number": 1.975, "median_distance_angstrom": 1.987}}, "Sn": {"O": {"number": 5.581, "median_distance_angstrom": 2.055}}, "Zn": {"O": {"number": 4.224, "median_distance_angstrom": 1.987}}}, "notes_on_the_results": {"remarks": ["1 of the 6 melts showed Bragg peaks at first, and ended amorphous only when cooled again, faster.", "HSE06's highest filled and lowest empty levels at Γ, which may be a defect's, lie 2.42, 2.11, 2.20, 2.37 eV apart in the cells. It puts the six levels on each side of the gap 1.22 eV further apart, on average, than r²SCAN does.", "No Tauc gap is given, since the fitted line ends below the cells' lowest transitions.", "The cells' own indices are 2.137, 2.138, 2.144, 2.125, and those cells' mean density is 5.977 g/cm³."]}, "run_times": ["r²SCAN response to a field in our DFT code, 4 runs (95 to 102 atoms): 27 to 41 s each on one H100."]}